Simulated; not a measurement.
{"formula": "AcPd3Au2", "space_group": "P6/mmm", "property": "Mössbauer parameters", "of": {"nucleus": "197Au"}, "method": {"name": "r²SCAN", "program": "dft", "known_error": "Those of linear gold(I) were 11 to 38% too small, and those of square-planar gold(III) up to 1.9 mm/s off, most of all where the measured one is near zero."}, "notes": ["Spin–orbit coupling is left out, which can move the gradients at and beside Au. In our tests it moved some heavy elements' by next to nothing, and Bi's in Bi₂Se₃ by over half.", "The line was fitted to shifts from −1.47 to +2.45 mm/s, so one outside that range may be further off."], "values": {"sites": {"Au": {"isomer_shift_mm_per_s": null, "quadrupole_splitting_mm_per_s": -3.44, "Vzz_1e21_V_per_m2": -32.4, "asymmetry": 0, "Vzz_axis": "along c"}}}, "structure": {"cell": {"a": 5.598, "c": 4.439}, "sites": [["Ac", "1a", 0, 0, 0], ["Pd", "3g", 0.5, 0, 0.5], ["Au", "2c", "1/3", "2/3", 0]], "relaxed_in": "r²SCAN", "starting_structure": "a calculated one from the Alexandria database"}, "ground_state": {"method": "r²SCAN", "program": "dft", "energy_above_hull_meV_per_atom": 0, "magnetic_order": "none"}, "notes_on_the_results": {"notes": ["The parameters are for atoms at rest. Velocities are for the γ ray of 77.3 keV. The splitting has the sign of eQVzz, for the ground level's tabulated quadrupole moment Q of +547 mb (Stone, IAEA, INDC(NDS)-0833, 2021).", "At Au the isomer shift comes out as +4.12 mm/s.", "By Löwdin's projections in the DFT code, Au's d orbitals hold 9.63 electrons, and dxy + dx²−y² − (dxz + dyz)/2 − dz² is +0.02, with z along the axis of Vzz. These counts move charge from anions to cations, so they compare only between sites with like neighbours, and to about 0.03 electron. A positive imbalance makes Vzz more positive, but uneven p orbitals, which aren't counted, often outweigh it.", "The isomer shift is against a source in Pt, from the density at the nucleus by a straight line that is fitted to the measured shifts of 12 sites. It misses those by nearly a fifth of their range, so the shift isn't given as a value."]}, "run_times": {"this_property": ["r²SCAN single point with electric field gradients (6 atoms, 4,275 k-points): 53 s on 4 vCPUs (Intel Xeon).", "r²SCAN single point with electric field gradients on a coarser k-mesh as a check (6 atoms, 2,016 k-points): 41 s on 4 vCPUs (Intel Xeon).", "r²SCAN single point (6 atoms, 891 k-points): 27 s on 4 vCPUs (Intel Xeon).", "Together these used 8.1 vCPU-minutes."]}}